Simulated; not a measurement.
{"formula": "LiTaO3", "space_group": "R3c", "property": "doping limits", "method": {"name": "r²SCAN supercells of the charged native defects, at one k-point, corrected for their size, and set against HSE06's band edges, with the energies of some that come near setting a limit from a larger supercell of 190 atoms", "program": "VASP 6.6.1, with our DFT code for the band edges and the permittivity, and pydefect 0.10.1 for the correction", "known_error": "Where two crystals' limits differed by 0.75 eV or more, the one with the lower value had reached the higher measured carrier density in 26 of 26 p-type pairs, mostly against three oxides, and 36 of 47 n-type ones, and in wide gaps the limits can be too hopeful by 0.7 eV or more."}, "notes": ["The limits are from vacancies of Li, Ta and O; interstitial Li, Ta and O; the antisites O on Li, O on Ta, Li on O, Ta on O, Ta on Li and Li on Ta. Net charges are in brackets, with any spin. With its electrons paired, each is taken at its usual charges, or, if it has none, at growing charges of both signs, up to one that is too great for it, and beyond 4 only as far as its ions' full charges lead. Unpaired electrons are tried where one of those states has a level for them. A listed state needn't be the defect's stable one anywhere in the gap, and at a high charge may include carriers that the host traps beside it. The supercell has 80 atoms, and its images lie 10.3 Å apart. There, at one mean-value k-point, away from Γ, VASP relaxed 77 defect structures with PBEsol, and then, with r²SCAN, each defect's best at each charge that it held. A relaxation stops, often at its first step in the second functional, once it is predicted to gain under 4 meV more in the first or 8 meV in the second, and that gain is counted. One that runs out of steps may have up to 50 meV left. The size correction (after Kumagai and Oba) uses a static permittivity of 33 to 39 by axis.", "A limit is the Fermi level at which the first of these native defects costs nothing, and says nothing of whether a dopant dissolves or is shallow.", "The remaining notes are on the crystal's structure and ground state.", "In a wide-gap oxide of Ti, V, Nb, Ta, Mo or W, the gap in r²SCAN is typically 0 to 15% below the measured edge of absorption, by our tests.", "With spin–orbit coupling a gap in r²SCAN is usually too narrow, so it needn't be nearer the real one than the gap without."], "caution": "The crystal's structure or ground state is in some doubt; see the notes after the results.", "values": {"host_band_gap_eV": 5.38, "p_type_limit_above_valence_band_eV": null, "n_type_limit_below_conduction_band_eV": 0.33, "growth_for_these_limits": "the best for each doping"}, "structure": {"cell": {"a": 5.136, "c": 13.8}, "sites": [["Li", "6a", 0, 0, 0], ["Ta", "6a", 0, 0, 0.2168], ["O", "18b", 0.0471, 0.3437, 0.2856]], "relaxed_in": "r²SCAN", "starting_structure": "a measured one from the Crystallography Open Database"}, "ground_state": {"method": "r²SCAN", "program": "our DFT code", "energy_above_hull_meV_per_atom": 0, "magnetic_order": "none"}, "notes_on_the_results": {"notes": ["Aligned by the mean electrostatic potential, HSE06's valence-band top lies 0.73 eV below r²SCAN's, and its conduction-band bottom 0.31 eV above r²SCAN's, whose gap is 4.35 eV with the supercell's settings. These values leave out spin–orbit coupling, which narrows the ground state's gap by 0.13 eV. HSE06 can make a gap this wide too narrow, and both limits too hopeful. In our tests the limits were up to 0.7 eV too hopeful in main-group oxides and nitrides, and the gaps fell shortest in salts, while those of titanates and a tantalate were about right. The chemical potentials are bounded by the crystal's competing phases, calculated in our DFT code with r²SCAN at 0 K, and by O₂ at 1000 K and 1 bar, with free energies from CODATA and the NIST-JANAF tables. Any lower form of its own formula is ignored.", "With r²SCAN, VASP also relaxed the defects that come within 0.2 eV of setting the n-type limit in a larger supercell, of 190 atoms whose images lie 13.7 Å apart, and corrected them likewise. That changed their energies by −0.01 eV for the Li vacancy (−) and +0.01 eV for Li on Ta (4−). The results include those changes, while the structures and the other defects' energies are the first cell's. The first cell alone gave an n-type limit of 0.33 eV. In our tests, doubling the cell once more moved such defects' pinning levels by 0.03 eV on average, either way, and by 0.16 at most.", "p-type limit: not settled, since the atoms didn't settle around one form of interstitial Ta (5+), which might pin first. The structures that did settle put it at 2.09 eV or more, counted from the valence-band top into the gap. With the Fermi level at that value, Ta on Li (4+) costs nothing. This is with chemical potentials, counted from the elements at 0 K, of −2.93 eV for Li, −8.50 eV for Ta and −1.10 eV for O, in equilibrium with O₂ gas at 1000 K and 1 bar and solid Li₃TaO₄ from the Materials Project.", "In that growth, with the Fermi level at the valence-band top, the formation energies, in the order in which the donors would pin it, are −8.36 eV for Ta on Li (4+), −1.98 eV for interstitial Li (+), −8.87 eV for interstitial Ta (5+), −4.77 eV for Li on O (3+), −10.87 eV for Ta on O (7+), −2.86 eV for the O vacancy (2+), −3.95 eV for Ta on Li (3+, spin 1/2), −4.90 eV for interstitial Ta (4+, spin 1/2), −7.20 eV for Ta on O (6+, spin 1/2), −3.86 eV for Ta on O (5+), −0.66 eV for Li on O (2+, spin 1/2), −0.08 eV for Ta on O (4+, spin 1/2), 0.97 eV for O on Li (3+), 1.58 eV for O on Li (2+, spin 1/2), 3.65 eV for Ta on O (3+), 8.15 eV for O on Ta (3+), 3.03 eV for O on Li (+), 6.44 eV for O on Ta (2+, spin 1/2), 3.88 eV for Li on O (+), 8.13 eV for Ta on O (2+, spin 1/2), 8.19 eV for O on Ta (+, spin 2) and 12.78 eV for Ta on O (+, spin 1). Where a defect costs more at a greater charge, by these energies it never takes that charge with the Fermi level in the gap. Ta on Li (4+) has 6 O at 1.93 to 2.09 Å, where Li had 6 O at 2.04 to 2.27 Å.", "n-type limit: 0.33 eV, counted from the conduction-band bottom into the gap. With the Fermi level there, the Li vacancy (−) and Li on Ta (4−) cost nothing. This is in the growth that favours n-type doping most, with chemical potentials, counted from the elements at 0 K, of −1.32 eV for Li, −0.25 eV for Ta and −4.39 eV for O, in equilibrium with solid LiTaO₂ (structure by analogy). The limit depends on how stable solid LiTaO₂ really is, for which only a predicted structure was used.", "In that growth, with the Fermi level at the conduction-band bottom, the formation energies, in the order in which the acceptors would pin it, are −0.33 eV for the Li vacancy (−), −1.33 eV for Li on Ta (4−), −0.37 eV for the Ta vacancy (5−), 1.06 eV for O on Li (3−), 1.06 eV for interstitial O (2−), 3.28 eV for the Ta vacancy (4−, spin 1/2), 5.56 eV for O on Ta (5−), 3.73 eV for O on Li (2−, spin 1/2), 7.93 eV for O on Ta (4−, spin 1/2), 11.09 eV for O on Ta (3−), 4.02 eV for interstitial O (−, spin 1/2), 5.40 eV for Ta on O (−), 6.15 eV for O on Li (−), 13.64 eV for O on Ta (2−, spin 1/2) and 17.38 eV for O on Ta (−). Around the Li vacancy (−), its 6 nearest O (at first 2.04 to 2.27 Å away) move about 0.1 Å outwards.", "Interstitial Ta (6+) and Li on O (4+) are left out, since each doesn't hold that charge here, and takes electrons from the valence band or from distant atoms. O on Ta (7−), O on Ta (6−), Li on O (−), Ta on O (3−) and Ta on O (2−) are left out, since each doesn't hold that charge here, and gives electrons to the conduction band or to distant atoms. Whether a defect holds a charge was tested only in PBEsol or r²SCAN, so a state that is left out might be held with the Fermi level between r²SCAN's band edge and HSE06's. A hole or an electron in a wide orbital that is made of a band's own states is taken to move with that band's edge from r²SCAN to HSE06. The formation energies above include that change, which is 1.45 eV for O on Ta (3+).", "The remaining notes are on the crystal's structure and ground state.", "Learned potentials relaxed some other structures of this formula and put them higher, and DFT didn't calculate them, so one may still be lower."]}, "run_times": {"this_property": ["Our DFT code, r²SCAN single point (10 atoms, 108 k-points): 4 s on 4 vCPUs (Intel Xeon 6975P-C).", "Our DFT code, HSE06 single point with band energies (10 atoms, 4×4×4 k-mesh, bands at 3 k-points): 14 s on 16 vCPUs (Intel Xeon).", "Our DFT code, r²SCAN single point with band energies (10 atoms, 6×6×6 k-mesh, bands at 4 k-points): 6 s on 4 vCPUs (AMD EPYC 9R45).", "Our DFT code, r²SCAN DFPT Γ-point phonons, permittivity and Born charges with their ground state (10 atoms, 108 k-points, 108-point k-mesh for the density and further k-points of its own for the field's response): 42 s on 4 vCPUs (Intel Xeon Platinum 8259CL).", "pydefect, finite-size charge corrections, 119 runs: 1 to 3 s each on 4 vCPUs, summing to 3.9 min.", "Its runs, timed or not, include those on the perfect crystal, and any on an element, but not those behind its hull of competing phases."]}}